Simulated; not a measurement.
{"material": "GaN with Sr on 4.17% of the cation sites and Sn on 4.17% of the cation sites, stress-free", "wanted": "its permittivity, stiffness and piezoelectric constants", "series": ["GaN with 2 X on cation sites and 2 Sn on cation sites, in a cell of 48 formula units, stress-free: the element X changes", "GaN with 2 Sr on cation sites and 2 X on cation sites, in a cell of 48 formula units, stress-free: the element X changes", "GaN with n Sr on cation sites and n Sn on cation sites, in a cell of 48 formula units, stress-free: the number n changes"], "method": "Plane-wave PAW DFT in our DFT code, at 0 K, in a neutral periodic cell of 48 formula units, Ga44Sr2Sn2N48, with a smooth cutoff centred at 570 eV (510 in HSE06). Structures were searched with the learned potential PET-MAD, and relaxed on the forces of r²SCAN+rVV10. The cations are in one fixed quasi-random arrangement. The cell's a and c are relaxed, and it keeps its hexagonal shape. Values in r²SCAN, PBEsol, LDA and HSE06 are each relaxed again in that functional, on its own lattice. Gaps are between the last filled and the first empty level on four k-points that include Γ, after a search for lower electronic states. Optical permittivities and Born charges are by perturbation theory, on k-points that our DFT code refines. The ions' harmonic response, the stiffness and the Berry phases are by finite differences on a shifted 2×2×2 k-mesh, and in HSE06 on those four points.", "definitions": "Permittivities are relative and at fixed strain, stiffnesses are at fixed field, and piezoelectric constants are the proper ones. All are those of one domain, with no part from moving walls, hopping defects or a change of phase. Axis 3 is c, from a cation to the anion that it bonds along c, and the tensors are averaged about it. d33f = e33/C33 and e31f = e31 − e33·C13/C33 are a clamped film's, kt² = e33²/(e33² + ε₀·ε33·C33), and the sound speed is the longitudinal one at open circuit. The effective polar frequency is that at which one vibration with all the Born charges' strength would give the ions' part of the permittivity. The shifts are means along axis 3, for a field or a strain along it, and linearity is tested only there. Coordinations are Hoppe's effective ones.", "known_errors": ["Mean errors of r²SCAN+rVV10 against measurements at room temperature, with marks that were set beforehand: undoped wurtzites' stiffness, 5% on 15 values (mark 10%); undoped wurtzites' piezoelectric constants, 17% on 6 values (mark 20%); undoped wurtzites' static permittivity, 8% on 5 values (mark 15%); d33 in wurtzite alloys other than AlScN, 57% on 4 values (mark 30%), which misses; their gain in d33, 37% on 6 changes with doping (mark 50%); wurtzites' optical permittivity, 12% on 11 values (mark 10%) and 37% on 5 changes with doping (mark 50%), which misses.", "For GaN alone, the sizes were off by these amounts: static permittivity +0 to +1% (2 values); stiffness −2 to +5% (5 values); optical permittivity +1% (1 value).", "Most alloys' measured values are films' or resonators', and laboratories differ by up to about half, so that error may not all be the method's. Strained films, GaN's piezoelectric constants and hosts other than AlN, GaN and ZnO weren't checked against measurements.", "Against denser k-meshes, in three alloys, the semilocal permittivities, stiffnesses and e33 moved by 0.2% at most, and the shears' e by under 2%.", "In 8 polar cells VASP, along our DFT code's patterns of shifts, differed on average by 12.6% in the ions' part of ε33, 1.2% in e33 and 0.3% in C33.", "In 12 nitride alloys, the standard deviation between two or three quasi-random arrangements was 0 to 8% in e33, 1 to 12% in d33f and 0 to 5% in ε33."], "phases": {"wurtzite": {"static_permittivity_33": {"r²SCAN+rVV10": 11.26, "r²SCAN": 11.35, "PBEsol": 11.99, "LDA": 11.48, "HSE06": 10.9}, "static_permittivity_11": {"r²SCAN+rVV10": 10.05, "r²SCAN": 10.12, "PBEsol": 10.69, "LDA": 10.27, "HSE06": 9.69}, "optical_permittivity_33": {"r²SCAN+rVV10": 5.76, "r²SCAN": 5.75, "PBEsol": 6.31, "LDA": 6.09, "HSE06": 5.37}, "optical_permittivity_11": {"r²SCAN+rVV10": 5.61, "r²SCAN": 5.6, "PBEsol": 6.14, "LDA": 5.93, "HSE06": 5.24}, "e33_C_per_m2": {"r²SCAN+rVV10": 0.84, "r²SCAN": 0.78, "PBEsol": 0.8, "LDA": 0.86, "HSE06": 0.82}, "e31_C_per_m2": {"r²SCAN+rVV10": -0.43, "r²SCAN": -0.4, "PBEsol": -0.42, "LDA": -0.46, "HSE06": -0.41}, "e15_C_per_m2": {"r²SCAN+rVV10": -0.34, "r²SCAN": -0.31, "PBEsol": -0.32, "LDA": -0.35, "HSE06": -0.31}, "d33_pm_per_V": {"r²SCAN+rVV10": 3.3, "r²SCAN": 3.1, "PBEsol": 3.4, "LDA": 3.4, "HSE06": 3.2}, "d31_pm_per_V": {"r²SCAN+rVV10": -1.7, "r²SCAN": -1.6, "PBEsol": -1.7, "LDA": -1.8, "HSE06": -1.6}, "d15_pm_per_V": {"r²SCAN+rVV10": -3.9, "r²SCAN": -3.5, "PBEsol": -3.9, "LDA": -4.1, "HSE06": -3.5}, "d33f_pm_per_V": {"r²SCAN+rVV10": 2.38, "r²SCAN": 2.22, "PBEsol": 2.39, "LDA": 2.41, "HSE06": 2.3}, "e31f_C_per_m2": {"r²SCAN+rVV10": -0.67, "r²SCAN": -0.62, "PBEsol": -0.65, "LDA": -0.71, "HSE06": -0.64}, "thickness_coupling_kt2_percent": {"r²SCAN+rVV10": 2.0, "r²SCAN": 1.7, "PBEsol": 1.8, "LDA": 2.0, "HSE06": 1.9}, "C33_GPa": {"r²SCAN+rVV10": 354, "r²SCAN": 350, "PBEsol": 335, "LDA": 358, "HSE06": 354}, "C11_GPa": {"r²SCAN+rVV10": 328, "r²SCAN": 325, "PBEsol": 309, "LDA": 329, "HSE06": 332}, "C12_GPa": {"r²SCAN+rVV10": 131, "r²SCAN": 126, "PBEsol": 122, "LDA": 132, "HSE06": 127}, "C13_GPa": {"r²SCAN+rVV10": 101, "r²SCAN": 97, "PBEsol": 95, "LDA": 103, "HSE06": 99}, "C44_GPa": {"r²SCAN+rVV10": 86, "r²SCAN": 87, "PBEsol": 81, "LDA": 85, "HSE06": 90}, "sound_speed_along_c_km_per_s": {"r²SCAN+rVV10": 7.69, "r²SCAN": 7.66, "PBEsol": 7.49, "LDA": 7.65, "HSE06": 7.71}, "gap_eV": {"r²SCAN+rVV10": 1.78, "r²SCAN": 1.78, "PBEsol": 1.33, "LDA": 1.53, "HSE06": 2.69}, "lattice_constants_A": {"r²SCAN+rVV10": [3.222, 5.232], "r²SCAN": [3.229, 5.243], "PBEsol": [3.227, 5.242], "LDA": [3.197, 5.196], "HSE06": [3.229, 5.235]}, "what_explains_them_in_r²SCAN+rVV10": {"c_over_a": 1.624, "mean_u": 0.3776, "least_and_most_buckling_of_a_column_A": [0.42, 0.72], "volume_per_cation_site_A3": 23.52, "density_g_per_cm3": 6.109, "by_element": {"Ga": {"coordination": 4.0, "bond_A": 1.951, "bader_charge_e": 1.66, "born_charge_11_33_e": [2.65, 2.79], "shift_against_N_pm_per_MV_per_cm": 0.25, "shift_against_N_pm_per_percent_of_strain": 0.77}, "Sr": {"coordination": 4.0, "bond_A": 2.36, "bader_charge_e": 1.44, "born_charge_11_33_e": [2.29, 2.39], "shift_against_N_pm_per_MV_per_cm": 0.18, "shift_against_N_pm_per_percent_of_strain": 2.92}, "Sn": {"coordination": 4.0, "bond_A": 2.052, "bader_charge_e": 2.04, "born_charge_11_33_e": [3.27, 3.5], "shift_against_N_pm_per_MV_per_cm": 0.32, "shift_against_N_pm_per_percent_of_strain": 1.44}, "N": {"coordination": 3.9, "bond_A": 1.956, "bader_charge_e": -1.66, "born_charge_11_33_e": [-2.66, -2.8]}}, "largest_shear_stress_that_the_held_shape_leaves_GPa": 0.2, "effective_polar_frequency_11_33_per_cm": [535, 505], "ions'_part_of_the_permittivity_33": {"linear": 5.5, "between fields of ±1 MV/cm": 5.5}, "with_the_ions_clamped": {"e33_C_per_m2": -0.84, "C33_GPa": 430}, "ions'_part_of_e33_C_per_m2": {"linear": 1.68, "between strains of ±0.5%": 1.68}}}}, "changes": {"from": "GaN, stress-free", "the wurtzite phase's static permittivity along c": {"r²SCAN+rVV10": 0.72, "r²SCAN": 0.72, "PBEsol": 0.8, "LDA": 0.78, "HSE06": 0.62, "methods_agree_on_the_sign": "yes"}, "the wurtzite phase's e33, in C/m²": {"r²SCAN+rVV10": 0.05, "r²SCAN": 0.05, "PBEsol": 0.05, "LDA": 0.05, "HSE06": 0.05, "methods_agree_on_the_sign": "yes"}, "the wurtzite phase's d33 with its plane clamped, in pm/V": {"r²SCAN+rVV10": 0.42, "r²SCAN": 0.4, "PBEsol": 0.43, "LDA": 0.43, "HSE06": 0.38, "methods_agree_on_the_sign": "yes"}, "the wurtzite phase's thickness coupling kt², in %": {"r²SCAN+rVV10": 0.4, "r²SCAN": 0.3, "PBEsol": 0.3, "LDA": 0.3, "HSE06": 0.3, "methods_agree_on_the_sign": "yes"}, "the wurtzite phase's C33, in GPa": {"r²SCAN+rVV10": -50, "r²SCAN": -49, "PBEsol": -47, "LDA": -51, "HSE06": -47, "methods_agree_on_the_sign": "yes"}}, "r²SCAN+rVV10_structure_of_the_wurtzite_phase": {"cell_A": [[9.666, 0.0, 0.0], [0.0, 11.161, 0.0], [0.0, 0.0, 10.464]], "fractional_positions": {"Ga": "0.9982 0.0022 0.0009; 0.1645 0.2512 0.9978; 0.0004 0.1674 0.2494; 0.1611 0.4154 0.2466; 0.9987 0.9991 0.4992; 0.1627 0.2540 0.4991; 0.9991 0.1674 0.7485; 0.1613 0.4172 0.7517; 0.9984 0.5001 0.9990; 0.1642 0.7489 0.0003; 0.0032 0.6658 0.2519; 0.1618 0.9160 0.2472; 0.9921 0.5002 0.5034; 0.1583 0.7524 0.5010; 0.9999 0.6647 0.7493; 0.1604 0.9151 0.7590; 0.3320 0.9997 0.9978; 0.5015 0.2481 0.0072; 0.3299 0.1724 0.2446; 0.5009 0.4124 0.2439; 0.5028 0.2467 0.4925; 0.3311 0.1588 0.7557; 0.3313 0.5013 0.0080; 0.4989 0.7492 0.9946; 0.3285 0.6711 0.2482; 0.5026 0.9198 0.2456; 0.5055 0.7523 0.5043; 0.3273 0.6724 0.7504; 0.5009 0.9152 0.7576; 0.6688 0.0006 0.9992; 0.8325 0.2488 0.9975; 0.6700 0.1642 0.2496; 0.8380 0.4120 0.2506; 0.6722 0.9963 0.4991; 0.8333 0.2469 0.5002; 0.6655 0.1567 0.7452; 0.8366 0.4165 0.7501; 0.6691 0.4994 0.0028; 0.8361 0.7524 0.9954; 0.8366 0.9221 0.2518; 0.6789 0.4998 0.5023; 0.8379 0.7539 0.5038; 0.6729 0.6695 0.7494; 0.8371 0.9175 0.7500", "Sr": "0.3379 0.0080 0.5020; 0.5017 0.4063 0.7527", "Sn": "0.3293 0.5016 0.4925; 0.6677 0.6706 0.2513", "N": "0.9989 0.0036 0.1866; 0.1619 0.2523 0.1832; 0.0003 0.1662 0.4381; 0.1509 0.4186 0.4335; 0.0008 0.0022 0.6883; 0.1675 0.2503 0.6889; 0.9993 0.1673 0.9361; 0.1666 0.4184 0.9398; 0.9977 0.5014 0.1865; 0.1645 0.7488 0.1863; 0.9960 0.6628 0.4392; 0.1409 0.9045 0.4270; 0.9994 0.4985 0.6897; 0.1613 0.7533 0.6891; 0.9993 0.6656 0.9374; 0.1614 0.9150 0.9470; 0.3319 0.0013 0.1913; 0.5041 0.2457 0.1920; 0.3293 0.2060 0.4208; 0.5130 0.4188 0.4387; 0.3288 0.9914 0.7273; 0.4961 0.2092 0.6699; 0.3335 0.1699 0.9441; 0.4993 0.4178 0.9775; 0.3302 0.5018 0.1992; 0.4926 0.7519 0.1820; 0.3337 0.6787 0.4355; 0.5310 0.9012 0.4241; 0.3064 0.5145 0.6837; 0.5003 0.7486 0.6916; 0.3315 0.6664 0.9389; 0.5032 0.9158 0.9451; 0.6705 0.0001 0.1852; 0.8340 0.2489 0.1861; 0.6703 0.1629 0.4356; 0.8355 0.4115 0.4363; 0.6694 0.9911 0.6881; 0.8304 0.2489 0.6881; 0.6655 0.1667 0.9353; 0.8328 0.4156 0.9386; 0.6721 0.4957 0.1918; 0.8423 0.7557 0.1853; 0.6718 0.6656 0.4466; 0.8360 0.9167 0.4381; 0.6946 0.5138 0.6811; 0.8384 0.7537 0.6901; 0.6685 0.6666 0.9406; 0.8344 0.9179 0.9376"}}, "run_times": ["one phase's search with PET-MAD, and its r²SCAN+rVV10 relaxations in our DFT code, 2 runs (96 atoms): 99 to 302 s each on 8 vCPUs (Intel Xeon).", "r²SCAN+rVV10 relaxations and responses to fields and strains, for 1 phase, in our DFT code (96 atoms): 7,736 s on 16 vCPUs (Intel Xeon).", "the phases relaxed again in r²SCAN, in our DFT code, with steps from PET-MAD (96 atoms): 70 s on 8 vCPUs (Intel Xeon).", "r²SCAN relaxations and responses to fields and strains, for 1 phase, in our DFT code (96 atoms): 3,200 s on 16 vCPUs (AMD EPYC).", "the phases relaxed again in PBEsol, in our DFT code, with steps from PET-MAD (96 atoms): 40 s on 8 vCPUs (Intel Xeon).", "PBEsol relaxations and responses to fields and strains, for 1 phase, in our DFT code (96 atoms): 2,478 s on 16 vCPUs (AMD EPYC).", "the phases relaxed again in LDA, in our DFT code, with steps from PET-MAD (96 atoms): 154 s on 8 vCPUs (Intel Xeon).", "LDA relaxations and responses to fields and strains, for 1 phase, in our DFT code (96 atoms): 2,355 s on 16 vCPUs (AMD EPYC).", "HSE06 relaxations and responses to fields and strains, for 1 phase, in our DFT code (96 atoms): 14,500 s on 16 vCPUs (Intel Xeon)."]}